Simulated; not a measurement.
{"formula": "K3Ag2HgF9", "space_group": "C2/m", "property": "relaxed structure and formation energy", "method": {"name": "r²SCAN", "program": "dft", "known_error": "On oxides and halides in our tests, it missed measured formation enthalpies by 0.07 eV per atom and volumes by 1% on average. Its competing phases and elements may have used any of our builds. Put on one zero, their energies agreed within 0.13 meV per atom in nine of ten, but about one magnetic run in fifty ended in another state."}, "notes": ["A learned potential took the relaxation's first steps, and DFT finished it. No distortion of lower symmetry was looked for, except any that an order of spins or orbitals brings, so the crystal may be unstable against one.", "The values with spin–orbit coupling rest on a further run, with no atom moved and the spins started along c. All the others leave it out.", "The hull is built from a list of measured and predicted phases of these elements, in the same method. Most of those were relaxed by a learned potential and then loosely by DFT, which in a few left the potential's cell as it was.", "In our tests the cohesive energies of 22 transition metals missed by 0.4 eV per atom on average, and a compound carries its elements' errors in proportion.", "A label such as K1 counts that element's sites, in the structure's order.", "The formation energy is relative to bcc K, fcc Ag, solid Hg and F₂ molecules.", "Our list of phases has no other structure of this formula, so none was compared.", "Without a U, r²SCAN can turn an insulating oxide or halide with moments into a metal.", "r²SCAN can give a metal moments that are too large, or that the real one lacks, and can choose the wrong order."], "caution": "Some of these results are doubtful; see the notes after them.", "values": {"formation_energy_eV_per_atom": -2.062, "energy_above_hull_meV_per_atom": 27, "cohesive_energy_eV_per_atom": 3.17, "band_gap_eV": 0.0, "states_at_fermi_level_per_eV_per_atom": 0.09, "unenhanced_sommerfeld_coefficient_mJ_per_K2_per_mol_of_atoms": 0.2, "density_g_per_cm3": 4.7, "volume_Å3_per_atom": 16.58, "magnetic_order": "antiferromagnetic", "kind_of_order_is_decided_in_this_method": true, "net_moment_μB_per_formula_unit": 0.0, "formation_energy_with_spin_orbit_eV_per_atom": -2.06, "band_gap_with_spin_orbit_eV": 0.0, "states_at_fermi_level_with_spin_orbit_per_eV_per_atom": 0.09, "dimensions_of_bonding": 3, "is_polar": false, "nearest_neighbours_Å": {"Ag–F": 2.11, "Hg–F": 2.22, "K–F": 2.79}, "neighbours": {"K1": "10 F (4 at 2.79, 4 at 3.04 and 2 at 3.09 Å) [2 more F at 3.58 Å]", "K2": "10 F at 2.80 to 3.29 Å [2 more F at 3.69 Å]", "Ag": "6 F at 2.11 to 2.22 Å [AgF₆ octahedron, angles 82 to 98°]", "Hg": "6 F (4 at 2.22 and 2 at 2.33 Å) [HgF₆ octahedron, angles 85 to 95°]", "F1 and F2": "2 Ag at 2.11 to 2.22 Å (180° apart) and 4 K at 2.91 to 3.09 Å", "F3": "1 Ag at 2.14 Å, 1 Hg at 2.33 Å (Ag–F–Hg 157°) and 3 K (1 at 2.81 and 2 at 3.15 Å)", "F4": "1 Ag at 2.21 Å, 1 Hg at 2.22 Å (Ag–F–Hg 158°) and 3 K (1 at 2.79, 1 at 2.80 and 1 at 3.29 Å)"}, "shortest_distances_of_other_pairs_Å": {"K–Ag": 3.62, "K–Hg": 3.75}, "lowest_mixture_of_other_formulas": [{"formula": "KAgF3", "space_group": "Pnma", "share_of_atoms": 0.667, "formation_energy_eV_per_atom": -2.045, "structure_is_from": "the Materials Project"}, {"formula": "KHgF3", "space_group": "Pmma", "share_of_atoms": 0.333, "formation_energy_eV_per_atom": -2.177, "structure_is_from": "Alexandria"}], "energy_above_that_mixture_meV_per_atom": 27}, "structure": {"cell": {"a": 10.468, "b": 6.172, "c": 7.701, "beta": 90.06}, "sites": [["K", "2a", 0, 0, 0], ["K", "4i", 0.328, 0, 0.3031], ["Ag", "4i", 0.34, 0, 0.8332], ["Hg", "2c", 0, 0, 0.5], ["F", "2b", 0, 0.5, 0], ["F", "4e", 0.25, 0.25, 0], ["F", "4i", 0.2028, 0, 0.6263], ["F", "8j", 0.0485, 0.243, 0.2979]], "relaxed_in": "r²SCAN", "before_relaxation": {"source": "a calculated one from the Alexandria database", "space_group": "P-3m1", "cell": {"a": 6.293, "c": 7.78}, "sites": [["K", "1a", 0, 0, 0], ["K", "2d", "1/3", "2/3", 0.3182], ["Ag", "2d", "1/3", "2/3", 0.8393], ["Hg", "1b", 0, 0, 0.5], ["F", "3e", 0.5, 0, 0], ["F", "6i", 0.1669, 0.8331, 0.6754]]}}, "notes_on_the_results": {"notes": ["The states at the Fermi level are averaged over about 0.1 eV. Its bands overlap so little that this average may be what gives it most of them, so they and the Sommerfeld coefficient are only rough.", "The crystal's relaxation began in space group P-3m1 with 15 atoms in the primitive cell, and didn't keep that symmetry.", "Through its 6 F, Ag shares corners with 3 Ag (Ag–F–Ag 180°) and 3 Hg. Through its 6 F, Hg shares corners with 6 Ag. That count leaves out K.", "Against the structure on which the magnetic orders were first compared, the lowest one's relaxation strains the crystal by up to 2.0% and shifts atoms by up to 0.57 Å.", "It has no gap, as the valence and conduction bands overlap, by at least 0.09 eV.", "With spin–orbit coupling it has no gap, as the valence and conduction bands overlap by at least 0.10 eV. Without it there is none, as they overlap by at least 0.09 eV. The two overlaps come from different k-points, so a change in them needn't all be the coupling's."]}, "run_times": {"relaxation_and_ground_state": ["The learned potential PET-MAD, first guess at the structure, which DFT may not use (15 atoms): 9 s on 4 vCPUs (AMD EPYC).", "r²SCAN single point, 5 runs (15 atoms): from 11 s (135 k-points, light settings) to 47 s (135 k-points, spin-polarised, light settings) on 4 vCPUs (Intel Xeon), summing to 1.9 min.", "r²SCAN single point, 13 runs: from 13 s (30 atoms, 18 k-points, spin-polarised) to 74 s (30 atoms, 224 k-points, spin-polarised) on 16 vCPUs, summing to 7.3 min.", "r²SCAN relaxation, 6 runs: from 24 s (15 atoms, 144 k-points, spin-polarised, 6 steps) to 1.9 min (30 atoms, 72 k-points, spin-polarised, 6 steps) on 16 vCPUs (Intel Xeon), summing to 6.7 min.", "r²SCAN single point with band energies, 3 runs (30 atoms, 224 k-points, spin-polarised): from 52 s (bands at 164 k-points) to 1.9 min (bands at 30 k-points) on 16 vCPUs, summing to 4.4 min.", "r²SCAN single point with density of states (30 atoms, 48 k-points, 384-point k-mesh for the density of states, spin-polarised): 93 s on 16 vCPUs (Intel Xeon).", "r²SCAN+SOC single point with density of states (30 atoms, 48 k-points, 384-point k-mesh for the density of states): 20 min on 16 vCPUs (Intel Xeon).", "r²SCAN+SOC single point with band energies (30 atoms, 48 k-points, bands at 15 k-points): 2.2 min on 16 vCPUs (Intel Xeon).", "Together these used 11 vCPU-hours."]}}